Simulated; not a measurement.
{"formula": "Tm", "space_group": "P6_3/mmc", "property": "relaxed structure and ground state", "method": {"name": "AM05", "program": "VASP 6.6.1", "in_general": "The crystal is relaxed with density functional theory in VASP, a plane-wave PAW code, using AM05, a GGA functional, with spin. DFT starts from a learned potential's guess (PET-MAD or PET-OMat) where that lies near the starting structure, and from the starting structure too where the guess goes far. A few collinear magnetic orders are tried wherever a moment survives, and the relaxation keeps the starting symmetry unless such an order lowers it. All this is at 0 K, for perfectly ordered crystals, without zero-point energy, spin–orbit coupling, a Hubbard U or long-range dispersion forces. VASP gives the energies, forces and stresses, and our own optimiser moves the atoms and the cell, with the stress corrected for the finite cutoff.", "caveats": ["Holding 4f in the core can leave false steps in formation energy against La and Lu, which keep it in the valence. We haven't measured them in AM05. A frozen 4f shell overstates the lanthanides' contraction. In our r²SCAN tests against measured cells, insulators' volumes were typically 2% too large with Pr or Nd and 1 to 2% too small with Dy to Tm, against 0.5% too large with Y, La or Lu.", "Our PAW files hold the 4f electrons of Tm in the core, as those of a trivalent ion, so its 4f moments and levels are left out unless a method treats that shell by name."]}, "notes": ["Tm is calculated as trivalent, with its 4f electrons held in the core, so their moment and levels are left out.", "Holding 4f in the core can leave false steps in formation energy against La and Lu, which keep it in the valence. We haven't measured them in AM05. A frozen 4f shell overstates the lanthanides' contraction. In our r²SCAN tests against measured cells, insulators' volumes were typically 2% too large with Pr or Nd and 1 to 2% too small with Dy to Tm, against 0.5% too large with Y, La or Lu."], "values": {"volume_Å3_per_atom": 29.03, "density_g_per_cm3": 9.66, "formation_energy_eV_per_atom": 0.0, "band_gap_eV": 0.0, "magnetic_order_without_4f_moments": "none"}, "structure": {"cell": {"a": 3.508, "c": 5.448}, "sites": [["Tm", "2c", "1/3", "2/3", 0.25]], "relaxed_in": "AM05", "starting_structure": "a measured one from the Crystallography Open Database", "before_relaxation": {"space_group": "P6_3/mmc", "cell": {"a": 3.543, "c": 5.571}, "sites": [["Tm", "2c", "1/3", "2/3", 0.25]]}}, "measured": ["Measured at an unlisted temperature: a = 3.543 Å and c = 5.571 Å (Harris and Raynor, Journal of the Less-Common Metals 17, 336, 1969; COD 1540058). The relaxed volume is 4.1% smaller."], "notes_on_the_results": {"notes": ["Relaxed Tm: space group P6_3/mmc, 2 atoms in the primitive cell, 29.03 Å³ per atom, 9.66 g/cm³", "Neighbours: Tm has 12 Tm (6 at 3.39 and 6 at 3.51 Å) [anticuboctahedron].", "Formation energy: 0.000 eV per atom, from hcp Tm (space group P6_3/mmc).", "Magnetism: no moments. No lower state came from starting with parallel or opposed spins. Tm's 4f moment is left out, since its 4f electrons are held in the core.", "Band gap (AM05): none, so it is a metal. The density of states at the Fermi level, averaged over about 0.1 eV, is 1.62 per eV per atom."]}, "run_times": {"this_calculation": ["VASP, AM05 single point, 7 runs (light settings): from 6 s (2 atoms, 1,008 k-points) to 29 s (4 atoms, 504 k-points, spin-polarised) on 16 vCPUs, summing to 91 s.", "The learned potential PET-OMat, finite-difference Hessian to precondition DFT's relaxation, 2 runs (2 atoms): 12 to 13 s each on 4 vCPUs (AMD EPYC).", "VASP, AM05 relaxation, 2 runs (2 atoms, 3 steps): 31 s (968 k-points) and 35 s (2,250 k-points) on 16 vCPUs (Intel Xeon).", "VASP, AM05 single point with band energies (2 atoms, 847 k-points, bands at 174 k-points): 11 s on 16 vCPUs (Intel Xeon).", "Together these used 46 vCPU-minutes."]}}